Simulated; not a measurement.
{"formula": "RaVF6", "space_group": "C2/m", "property": "orbital make-up of the electronic states", "method": {"name": "r²SCAN+U (U = 1 eV on V), with Löwdin's projections of the states", "program": "our DFT code", "known_error": "In our tests on eleven compounds of Cr to Ni, VASP's U, which acts on other orbitals than our DFT code's, gave the d states 1 to 9 points more of the valence edge, in one made the lowest empty state another band's, and moved the d states' centre up by up to 0.4 eV and the anion's p down by up to 0.6 in the five where those were compared, while another choice of orbitals often changes a share by 10 to 60% of itself."}, "notes": ["Our DFT code projects the states on free atoms' orbitals, made orthogonal by Löwdin's method, and our own script averages over energy, so counts and shares are approximate.", "A shell's centre is the mean energy of the middle 80% of its filled states, over all its element's atoms, and its marks are the means around their 10% and 90% points. Its count includes its share of the bonds, so a formally empty shell has one too.", "What a shell has below the lowest energy that is counted, as in the 2s bands of N, O and F, is left out, so its count can be short.", "Energies are from the valence-band top, and states are counted down to −12 eV. A shell may have gaps between its marks, so its centre is a mean and needn't be a level. Weight in a distant band can pull a mark far out, and the centre too.", "The U lowers the filled states of the shell that it acts on and raises the empty ones, so these figures depend on its size.", "The shares of the highest filled and the lowest empty state are means over any states that are degenerate with them. Those within 0.3 eV can differ, since a flatter band nearby can outweigh that state.", "The rest of the states lies in shells that aren't named, such as most elements' outer s, or in no orbital, as between the atoms. Most metals' empty p shells aren't projected on, so their neighbours' counts and shares take in part of that weight.", "The empty d shell of Ra is projected on for the shares, and not for the counts.", "The d shell of Ra is wide enough to take in part of the neighbours' states, so its weight in the filled states can be too high.", "The values leave out spin–orbit coupling.", "The remaining notes are on the crystal's structure and ground state.", "Nearly all the compounds of Ra from which the hull is built are copies of like elements' compounds, so a missing competing phase is likelier than usual.", "In our tests on five chlorides and bromides, the gap in r²SCAN with a U was up to 1.5 eV too narrow. We have tested no fluoride, whose gap may be several eV too narrow.", "r²SCAN+U can choose the wrong magnetic order, or give one to a crystal that really has none.", "A U can give moments to a compound with one d electron that really has none, as it does the metal SrVO₃, and VO₂, whose ions really pair.", "With a U, an order of the d orbitals can distort a crystal far more than it really does."], "caution": "The crystal's structure or ground state is in some doubt; see the notes after the results.", "structure": {"cell": {"a": 6.563, "b": 7.573, "c": 4.913, "beta": 102.5}, "sites": [["Ra", "2a", 0, 0, 0], ["V", "2d", 0, 0.5, 0.5], ["F", "4i", 0.2338, 0, 0.5776], ["F", "8j", 0.0918, 0.3286, 0.7628]], "relaxed_in": "r²SCAN+U (U = 1 eV on V)", "starting_structure": "a calculated one, made by putting other elements into a structure from the Materials Project or the Crystallography Open Database, with its cell estimated from like compounds, by learned potentials and a fit to DFT's volumes"}, "values": {"filled_shells": {"V 3d": {"electrons_per_atom": 2.7, "centre_eV": -4.19, "lower_mark_eV": -5.8, "upper_mark_eV": -0.1}, "F 2p": {"electrons_per_atom": 5.6, "centre_eV": -4.06, "lower_mark_eV": -5.6, "upper_mark_eV": -2.9}}, "shares_within_0.3_eV_of_the_valence_band_top_percent": {"V 3d": 70, "F 2p": 27, "Ra 6d": 1, "the rest": 2}, "shares_within_0.3_eV_of_the_conduction_band_bottom_percent": {"V 3d": 79, "F 2p": 18, "Ra 6d": 1, "the rest": 2}, "shares_of_the_highest_filled_state_percent": {"V 3d": 68, "F 2p": 31, "the rest": 2}, "shares_of_the_lowest_empty_state_percent": {"V 3d": 82, "F 2p": 14, "Ra 6d": 3, "the rest": 1}, "other_spins_edge_below_the_valence_band_top_eV": 2.46, "other_spins_edge_above_the_conduction_band_bottom_eV": 0.72, "top_and_bottom_have_opposite_spins": false}, "ground_state": {"method": "r²SCAN+U", "program": "our DFT code", "energy_above_hull_meV_per_atom": 0, "magnetic_order": "ferromagnetic", "kind_of_order_is_decided_in_this_method": false}, "notes_on_the_results": {"notes": ["The remaining notes are on the crystal's structure and ground state.", "The crystal's structure is within 0.1 Å of space group R-3m.", "The crystal's relaxation began in space group R-3m with 8 atoms in the primitive cell, and didn't keep that symmetry.", "The magnetic order is undecided, since the lowest states are too close to rank with confidence.", "The gap depends on the order: in r²SCAN+U and on the same k-points, another state, with opposed spins and no net moment, has a gap that is 0.09 eV wider.", "The electrons with a U may settle in several states, and this is the lowest that a search found in this cell."]}, "run_times": {"this_property": ["Our DFT code, r²SCAN+U single point with density of states, 2 runs (8 atoms, 150 k-points, 12×12×12 k-mesh for the density of states, spin-polarised): 35 to 43 s each on 16 vCPUs (Intel Xeon).", "Of these, the runs added for the analysis of the shells (methods run: r²SCAN+U) used 11 vCPU-minutes.", "Of these, the runs added for the analysis of the band edges (methods run: r²SCAN+U) used 9.3 vCPU-minutes.", "A calculation may also rest on runs that weren't added for it."]}}